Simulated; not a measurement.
{"formula": "Na3B6O10Br", "space_group": "Pnma", "property": "Bader charges", "method": {"name": "r²SCAN, with Bader's analysis of the density", "program": "our DFT code", "known_error": "In our tests on over 100 crystals, our DFT code's and VASP's mean charges of an element differed by 0.01 e in the median, and by about 0.3 e at most, in perchlorates, where our DFT code's match a calculation with all the electrons."}, "notes": ["A Bader charge is not an oxidation state: in a salt it's usually smaller, and in an alloy it also counts how the atoms share the space.", "Our own script averages the atoms' charges, and gives any maximum of the density on a bond between two like atoms of a non-metal or metalloid to those atoms.", "The remaining notes are on the crystal's structure and ground state.", "The gap in r²SCAN is typically 20 to 30% too narrow, by our tests."], "caution": "The crystal's structure or ground state is in some doubt; see the notes after the results.", "values": {"mean_charges_e": {"Na": 0.9, "B": 2.44, "O": -1.65, "Br": -0.84}, "mean_basin_volumes_Å3": {"Na": 9.4, "B": 1.4, "O": 15.4, "Br": 46.3}}, "structure": {"cell": {"a": 12.805, "b": 9.895, "c": 7.492}, "sites": [["Na", "4a", 0, 0, 0], ["Na", "4b", 0, 0, 0.5], ["Na", "4c", 0.1918, 0.25, 0.0957], ["B", "4c", 0.0064, 0.25, 0.7554], ["B", "4c", 0.182, 0.25, 0.619], ["B", "8d", 0.1607, 0.6186, 0.2491], ["B", "8d", 0.2274, 0.0188, 0.5167], ["O", "4c", 0.1124, 0.25, 0.774], ["O", "4c", 0.2942, 0.25, 0.6817], ["O", "8d", 0.0464, 0.6298, 0.253], ["O", "8d", 0.1646, 0.1296, 0.5108], ["O", "8d", 0.1858, 0.5112, 0.1238], ["O", "8d", 0.2034, 0.5956, 0.4246], ["Br", "4c", 0.4619, 0.25, 0.2894]], "relaxed_in": "r²SCAN", "starting_structure": "a calculated one from the Materials Project"}, "ground_state": {"method": "r²SCAN", "program": "our DFT code", "energy_above_hull_meV_per_atom": 0, "magnetic_order": "none"}, "notes_on_the_results": {"notes": ["The remaining notes are on the crystal's structure and ground state.", "The crystal's relaxation moved far from the starting structure."]}, "run_times": {"this_property": ["Our DFT code, r²SCAN single point with Bader charges (80 atoms, 54 k-points): 78 s on 16 vCPUs (AMD EPYC)."]}}